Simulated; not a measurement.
{"formula": "K2SnI4", "space_group": "Cmmm", "property": "band gap", "method": {"name": "HSE06, without phonons or spin–orbit coupling, but for the values that name the coupling", "program": "dft", "known_error": "In our tests on 31 oxides and halides of Zn, Cd, Ga, In, Ge, Sn or Sb, HSE06's gap was nearly always narrower than the measured one, by 0.55 eV on average."}, "notes": ["HSE06's band edges were sought on its k-mesh, at points where the ground state's bands lie at or near their edges, and where its own levels pointed to a narrower gap. So a place that symmetry doesn't fix is usually taken from those bands, and is only rough.", "The change that spin–orbit coupling makes to the gap is from HSE06 made self-consistent with it.", "If this is a halide perovskite, its gap with the coupling is far too narrow: in our tests by 0.5 eV with germanium, and in static cubic cells by 1.1 to 2.1 with tin and 1.5 with lead.", "Coordinates of k are in the reciprocal axes of the conventional cell."], "values": {"band_gap_eV": 3.1, "gap_type": "indirect", "valence_top_at": "near k = (0, 0, 0.34)", "conduction_bottom_at": "zone-boundary point k = (0.5, 0.5, 0)", "least_direct_gap_eV": 3.34, "least_direct_gap_at": "zone-boundary point k = (0.5, 0.5, 0)", "band_gap_with_spin_orbit_eV": 2.95, "least_direct_gap_with_spin_orbit_eV": 3.17}, "structure": {"cell": {"a": 10.074, "b": 13.812, "c": 4.685}, "sites": [["K", "4e", 0.25, 0.25, 0], ["Sn", "2c", 0.5, 0, 0.5], ["I", "4g", 0.2803, 0, 0], ["I", "4j", 0, 0.2684, 0.5]], "relaxed_in": "r²SCAN+rVV10", "starting_structure": "a calculated one from the Alexandria database"}, "ground_state": {"method": "r²SCAN+rVV10", "program": "dft", "energy_above_hull_meV_per_atom": 23, "band_gap_eV": 2.68, "band_gap_with_spin_orbit_eV": 2.55, "magnetic_order": "none"}, "run_times": {"this_property": ["HSE06 single point with band energies, 2 runs (7 atoms): 14 s (12 k-points, bands at 1 k-point) and 35 s (45 k-points, bands at 7 k-points) on 16 vCPUs (Intel Xeon).", "HSE06+SOC single point with band energies (7 atoms, 12 k-points, bands at 1 k-point): 64 s on 16 vCPUs (Intel Xeon).", "Together these used 30 vCPU-minutes."]}}